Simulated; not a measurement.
{"formula": "RhPO4", "space_group": "Imma", "property": "quasiparticle band gap", "method": {"name": "G₀W₀ from r²SCAN, without phonons or spin–orbit coupling, but for the values that name the coupling", "program": "dft", "known_error": "In our tests on nine compounds of Fe, Co, Ni, Ru or Pt without moments, whose gaps are under 3 eV, G₀W₀ from r²SCAN missed the measured gap by 0.25 eV on average, and was usually too wide."}, "notes": ["For the gap with spin–orbit coupling, each band edge is moved as the coupling moves it in r²SCAN.", "Excitons absorb light below this gap: by some tens of meV in a covalent semiconductor, by up to several tenths of an eV in an oxide, and by 1 to 4 eV where molecular ions or separate groups, such as NO₂⁻ or VO₄³⁻, hold them.", "The DFT code gives the quasiparticle levels, and our own scripts extrapolate them in plane waves and k-points and interpolate them onto a denser mesh of k-points.", "Coordinates of k are in the reciprocal axes of the conventional cell."], "caution": "Some of these results are doubtful; see the notes after them.", "structure": {"cell": {"a": 10.419, "b": 13.165, "c": 6.413}, "sites": [["Rh", "4a", 0, 0, 0], ["Rh", "8g", 0.25, 0.1314, 0.25], ["P", "4e", 0, 0.25, 0.0808], ["P", "8g", 0.25, 0.5758, 0.25], ["O", "8h", 0, 0.1535, 0.9522], ["O", "8i", 0.1223, 0.25, 0.2267], ["O", "16j", 0.1373, 0.0069, 0.2223], ["O", "16j", 0.2243, 0.1386, 0.5604]], "relaxed_in": "r²SCAN", "starting_structure": "a calculated one from the Materials Project"}, "values": {"band_gap_eV": 3.14, "gap_type": "indirect, but nearly direct", "valence_top_at": "near k = (0.35, 0, 0)", "conduction_bottom_at": "Γ", "least_direct_gap_eV": 3.18, "least_direct_gap_at": "Γ", "numerical_error_eV": 0.06, "quasiparticle_weight_at_valence_top": 0.72, "quasiparticle_weight_at_conduction_bottom": 0.73, "gap_between_the_same_states_in_r²SCAN_eV": 1.51, "gap_between_the_same_states_with_bare_exchange_eV": 12.8, "band_gap_with_spin_orbit_eV": 3.14, "least_direct_gap_with_spin_orbit_eV": 3.18}, "ground_state": {"method": "r²SCAN", "program": "dft", "energy_above_hull_meV_per_atom": 0, "band_gap_eV": 1.51, "magnetic_order": "none"}, "notes_on_the_results": {"notes": ["At their nearest, the two edges' k-points lie 0.21 Å⁻¹ apart.", "Other k-points, in another valley or along a flat band, lie so near an edge in energy that whether the gap is direct is too close to tell. Taken at face value, the conduction band is 0.03 eV higher at a point near k = (0, 0, 0.33) than at Γ.", "On 16 k-points, with the screening and the empty bands cut off at 100 eV, G₀W₀'s gap is an unconverged 2.96 eV. Extrapolating the mesh, from 9 and 16 points, changes that by +0.01 eV. Extrapolating the basis, by runs with harder PAW files and cutoffs of up to 260 eV on a coarser mesh, and by a remainder that is fitted to higher cutoffs in small cells, changes it by +0.17 eV. An edge lies between the mesh's points, where the correction is interpolated. The numerical error is about ±0.06 eV, mostly from the basis.", "G₀W₀ more than doubles r²SCAN's gap, so it depends more than usual on that start. In our tests on 14 such crystals, a start from HSE06 gave 0.1 to 1.3 eV more, with a median of 0.45.", "Spin–orbit coupling changes r²SCAN's gap by under 0.02 eV."]}, "run_times": {"this_property": ["G₀W₀@r²SCAN quasiparticle energies with their ground state, 3 runs (36 atoms): from 23 s (9 k-points, 1,137 bands, 100 eV screening cutoff) to 73 s (4 k-points, 2,255 bands, 165 eV screening cutoff) on 16 vCPUs (AMD EPYC), summing to 2.4 min.", "G₀W₀@r²SCAN quasiparticle energies with their ground state, 2 runs (36 atoms, 4 k-points): 54 s (1,137 bands, 100 eV screening cutoff) and 1.7 min (1,213 bands, 105 eV screening cutoff) on 4 vCPUs (AMD EPYC).", "G₀W₀@r²SCAN quasiparticle energies with their ground state (36 atoms, 4 k-points, 4,325 bands, 260 eV screening cutoff): 2.3 min on 60 vCPUs (Intel Xeon).", "r²SCAN single point with band energies, 2 runs (36 atoms, 24 k-points): 14 s (bands at 3 k-points) and 16 s (bands at 4 k-points) on 4 vCPUs (AMD EPYC).", "r²SCAN+SOC single point with band energies (36 atoms, 24 k-points, with a search for the band edges over many further k-points): 44 s on 16 vCPUs (AMD EPYC).", "Together these used 3.4 vCPU-hours."]}}